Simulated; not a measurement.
{"film": "amorphous In–Ga–Zn oxide (In:Ga:Zn = 2:1:1)", "defect": "one N in place of an O", "series": "N atoms in place of O in amorphous In–Ga–Zn oxide (In:Ga:Zn = 2:1:1), from site to site", "method": "Plane-wave PAW DFT in our DFT code, at the one k-point (¼, ¼, ¼) and at the film's own fixed lattice. r²SCAN found the structures, with the middle of a smooth cutoff at 330 eV in the searches and then at 540 eV. HSE06, DD-PBE0 and HISS are single points at those structures, at 510 eV. DD-PBE0 has 1/ε∞ = 0.267 of exact exchange, by the film's calculated ε∞, and HISS is a double range-separated hybrid. An even number of electrons was relaxed without spin, and then tested for a lower magnetic state in r²SCAN, but not in the hybrids. \"HSE06, relaxed\" is no single point, but has each structure converged again in HSE06. At each charge DFT relaxed starting structures about the site. Where a first round of those gave a form of the wanted sort, with an even number of electrons, a learned potential proposed more. The lowest form of that sort was taken, which needn't be the lowest in the cell. Where hops were searched, it then settled, step by step, into any lower minimum that it reaches with its charge kept, either over less than 0.2 eV or, if that minimum is no hop away, by a way no higher than its lowest hop. The film wasn't annealed about it. At −1 it's the ion N³⁻ at the chosen O's site, or within 2.5 Å of it. At 0 that N has one hole, and at +1 it's bonded to a neighbouring O, wherever the two then lie. A lone N with two holes, or one that is bonded to several O, wasn't searched. A single hole counts as trapped if two atoms have at least 0.45 of its spin in r²SCAN, by Hirshfeld's moments. r²SCAN tends to spread a hole, and to distort the film too little about it. It may find none where a hybrid would, and the hybrids' single points may bind one too weakly. That, or a missed form, would make the correlation energy U too low. A formation energy has the Fermi level at the same method's conduction edge, counts N from ½N₂ and O from ½O₂ at rest, and has Kumagai and Oba's correction for a charge's images. A level (q/q′) is the Fermi level at which those charges' lowest forms tie. Unless they say otherwise, levels are counted from the same method's conduction edge in the perfect cell, with its atoms at rest, so a positive one is in the band. The valence edge is that cell's highest filled level, and a level under it means that the holes would rather be in the band. Two charges' forms may lie at different places, and what is calculated from both then includes the energy of that move. The edges are from a 2×2×2 mesh through Γ. Electrons that spread over more than a quarter of the atoms are the band's, and give no value. Atoms' charges and spins, lengths and harmonic wavenumbers are r²SCAN's, the last with all but the defect's own atoms held. A free energy adds the ideal gases, those atoms' modes and an O₂'s spin states, less the chosen O's three modes for each O of the film that those atoms include or replace, and no other change in the film's vibrations or edges. To see whether the glass itself had relaxed, each of r²SCAN's forms was undone and relaxed, which can miss a gain. A form one hop away wasn't, and may include one. It's the end of a hop that was recorded, and others may end lower. In, Ga and Zn count as bonded to O, F or N within 2.65, 2.35 and 2.5 Å, and to Cl within 0.35 more. Two anions are bonded within 2.1 Å, or 2.3 with Cl. A metal's count of O leaves out an added O₂. Its bond to O is broken or made if it passes that length by 0.15 Å on both sides. Coordinates are in Å from the middle of the defect's anions, or from the O that has most of a lone hole, as are a form's distances to the chosen site and to other forms. The film's change leaves out any atom that is added or taken out, with its bonds.", "film's_making": "The film is modelled by 8 cubic, periodic and stoichiometric cells of 171 atoms, with no surface and no hydrogen of their own. A learned potential cooled each from a melt, at 10 K/ps from 1,900 to 700 K, at no pressure. r²SCAN relaxed the cells to zero pressure, though a cube keeps a shear stress of about 1 GPa, and aged them: it put a vacancy (neutral, and +2) or a proton at each O, or a hydride beside each metal atom, relaxed, undid that and relaxed again, and kept any form that was over 0.04 eV lower with no O–O or metal–metal bond. A wider search can still find lower ones. A sputtered or ALD film isn't made so, and its structure may differ.", "known_errors": "At 30 sites of ten such defects in three compositions, r²SCAN's search was repeated with up to twice the starts and other random shakes. Of their 55 forms, 51 kept their energy within 0.05 eV. The other four differed by 0.3 to 0.5 eV (20 to 35% of r²SCAN's mean gap), two each way, so a search can miss a lower form. In cells four times as large, relaxed again in r²SCAN at the lower cutoff and with no new search, 55 formation energies moved by 0.13 eV, and 39 levels by 0.12 (root mean squares; both about 9% of that gap). Those of charged added O, of two holes and of two trapped electrons moved by up to 0.5. At the same structures, 16 r²SCAN levels differed in VASP by 0.04 eV, and 47 formation energies by 0.08 (root mean squares; 3 and 6% of that gap). From each method's conduction edge, 27 two-electron levels of added O, and of N, F or Cl in an O's place, lay on average 0.60 eV higher in r²SCAN than in the RPA with G₀W₀'s edge, and 0.42 higher in HSE06 (20 and 14% of G₀W₀'s gap). DD-PBE0's and HISS's differed from the RPA's by 2 and 4% of it (root mean squares).", "lab_check": "No energy or level of this defect in an amorphous film was compared with a measurement, so those and their trends with composition are unchecked. In crystals, the enthalpies of making Zn₃N₂, GaN and InN from their metals' oxides and N₂, with O₂ given off, were compared with measured ones, at 298 K and with r²SCAN's harmonic modes. HSE06's were 8% too low (0.39 eV for each N; a root mean square), which misses our bar of 0.2 eV, DD-PBE0's 8%, r²SCAN's 6% and HISS's 3%. HSE06's changes between metals were off by 22% of the measured changes, within our bar of 50%. In crystalline ZnO, the (0/−1) level's depth under the conduction edge was compared with a measured optical threshold. HSE06's was 45% too shallow (0.95 eV), which misses our bar of 0.3 eV, r²SCAN's 72%, DD-PBE0's 30% and HISS's 27%, though a threshold can overstate a level's depth. There HSE06 puts most of the neutral form's hole on N, as is observed. The level's change between oxides is unchecked. HSE06's gap of amorphous InGaZnO₄ is 21% under measured ones, and DD-PBE0's and HISS's are 8 to 9% over.", "cell": {"atoms": "In36 Ga18 Zn18 O99", "side_Å": 13.07, "film's_density_g/cm³": 6.1}, "site": "cell 1, site 74 (In2Zn2), an O that was chosen at random, apart from its cell's others", "that_O_in_the_perfect_film": {"its_metals_(and_how_many_O_each_has)": "Zn at 1.91 Å (4 O), Zn at 1.95 Å (4 O), In at 2.18 Å (6 O), In at 2.28 Å (5 O)", "Bader_charge_e": -1.27, "electron's_potential_energy_over_the_mean_at_O_eV": -0.07, "atoms_within_3.5_Å_of_it_xyz": "O 0.00 0.00 0.00; Zn -0.79 -1.69 0.39; Zn 0.05 0.83 1.77; In 1.31 0.04 -1.75; In -1.78 0.74 -1.21; O -1.78 -1.43 -1.43; O -0.17 1.57 -2.26; O -2.63 1.35 0.59; O 1.96 1.31 1.94; O 2.51 1.59 -0.86; O -0.10 -0.66 3.13; O -2.38 -1.59 1.53; O 2.14 -1.98 -1.52; Ga 2.20 2.61 0.64"}, "cell's_gap_eV": {"r²SCAN": 1.39, "HSE06": 2.46, "DD-PBE0": 3.31, "HISS": 3.38, "HSE06, relaxed": 2.52}, "calculated_static_permittivity_in_the_correction": 13.8, "charges": [{"charge": "+1", "starting_structures": "42", "it_is": "N bonded to an O", "bonds": ["O–N at 1.556 Å"], "its_anions": [{"atom": "O", "its_metals_(and_how_many_O_each_has)": "Ga at 1.93 Å (4 O), In at 2.23 Å (5 O)", "Bader_charge_e": -0.91}, {"atom": "N", "its_metals_(and_how_many_O_each_has)": "Zn at 1.96 Å (3 O), Zn at 1.97 Å (3 O), In at 2.31 Å (5 O), In at 2.45 Å (4 O)", "Bader_charge_e": -0.92}], "from_the_chosen_site_Å": 1.0, "film's_change": {"furthest_move": "O by 1.71 Å", "move_over_0.5_Å": "5 O and 1 Zn", "bonds_broken": "2 In–O, 1 Ga–O and 1 Zn–O", "bonds_made": "3 In–O and 1 Zn–O"}, "atoms_within_3.5_Å_xyz": "O 0.73 0.28 0.00; N -0.73 -0.28 0.00; In 0.34 -0.53 -2.04; Zn -1.56 0.36 1.65; Ga 1.13 2.10 0.51; Zn -1.51 -2.05 0.36; O -1.02 1.16 -2.41; In -2.67 0.39 -1.34; Ga 2.54 -0.15 1.71; O 1.79 1.52 2.16; O 1.94 -1.85 1.74; O 1.20 -2.48 -1.71; O -0.98 -0.99 3.06; O 0.00 3.45 0.20; O -2.59 -1.79 -1.46", "its_own_atoms'_wavenumbers_cm⁻¹": [754, 485, 479, 446, 324, 241], "highest_filled_Kohn–Sham_level,_where_it's_over_the_valence_edge_and_lies_at_the_defect,_from_the_conduction_edge_eV": {"r²SCAN": -1.14, "HSE06": -2.09, "DD-PBE0": -2.94, "HISS": -2.94, "HSE06, relaxed": -2.0}, "formation_energy_eV": {"r²SCAN": 5.62, "HSE06": 5.72, "DD-PBE0": 6.11, "HISS": 6.31, "HSE06, relaxed": 5.74}, "of_which_the_images'_correction_in_r²SCAN_eV": 0.09, "to_add_for_a_free_energy_eV": {"against": "1 bar of N₂ and 0.2 bar of O₂"}}, {"charge": "0", "starting_structures": "7, of which 1 shared their charge with a band, or had no bond to hold it", "its_anions": [{"atom": "N", "its_metals_(and_how_many_O_each_has)": "Zn at 1.89 Å (3 O), Zn at 1.93 Å (3 O), In at 2.18 Å (5 O), In at 2.60 Å (4 O)", "Bader_charge_e": -1.14, "spin": 0.72}], "atoms_with_at_least_0.1_of_the_hole's_spin": [{"atom": "N", "its_metals_(and_how_many_O_each_has)": "Zn at 1.89 Å (3 O), Zn at 1.93 Å (3 O), In at 2.18 Å (5 O), In at 2.60 Å (4 O)", "Bader_charge_e": -1.14, "spin": 0.72, "is_the_defect's_own_atom": true}], "from_the_chosen_site_Å": 0.21, "film's_change": {"furthest_move": "In by 0.11 Å"}, "atoms_within_3.5_Å_xyz": "N 0.00 0.00 0.00; Zn -0.90 -1.62 0.35; Zn -0.13 0.96 1.67; In 1.15 0.12 -1.85; In -2.04 0.86 -1.37; O -1.91 -1.29 -1.53; O -0.37 1.67 -2.33; O 1.81 1.43 1.88; O 2.36 1.71 -0.98; O -2.72 1.41 0.50; O -0.27 -0.56 3.06; O 2.01 -1.91 -1.64; O -2.54 -1.55 1.43; O 2.63 -1.44 1.59; Ga 2.04 2.71 0.54", "formation_energy_eV": {"r²SCAN": 4.65, "HSE06": 4.77, "DD-PBE0": 4.78, "HISS": 4.88, "HSE06, relaxed": 4.76}}, {"charge": "−1", "starting_structures": "25", "it_is": "a nitride ion", "its_anions": [{"atom": "N", "its_metals_(and_how_many_O_each_has)": "Zn at 1.90 Å (3 O), Zn at 1.92 Å (3 O), In at 2.11 Å (5 O), In at 2.14 Å (4 O)", "Bader_charge_e": -1.49}], "from_the_chosen_site_Å": 0.08, "film's_change": {"furthest_move": "O by 0.51 Å", "move_over_0.5_Å": "1 O", "bonds_broken": "1 Zn–O", "bonds_made": "1 Zn–O"}, "atoms_within_3.5_Å_xyz": "N 0.00 0.00 0.00; Zn -0.72 -1.70 0.45; Zn 0.10 0.77 1.76; In 1.39 -0.08 -1.59; In -1.68 0.63 -1.18; O -1.80 -1.58 -1.43; O -0.10 1.26 -2.64; O -2.77 1.37 0.53; O 2.01 1.28 2.04; O 2.56 1.62 -0.84; O -0.09 -0.73 3.15; O -2.38 -1.69 1.55; O 2.27 -2.11 -1.42; Ga 2.22 2.56 0.71", "its_own_atoms'_wavenumbers_cm⁻¹": [660, 597, 481], "highest_filled_Kohn–Sham_level,_where_it's_over_the_valence_edge_and_lies_at_the_defect,_from_the_conduction_edge_eV": {"r²SCAN": -0.75, "HSE06": -1.63, "DD-PBE0": -2.46, "HISS": -2.38, "HSE06, relaxed": -1.68}, "formation_energy_eV": {"r²SCAN": 4.2, "HSE06": 4.05, "DD-PBE0": 3.72, "HISS": 3.95, "HSE06, relaxed": 4.02}, "of_which_the_images'_correction_in_r²SCAN_eV": 0.1, "to_add_for_a_free_energy_eV": {"against": "1 bar of N₂ and 0.2 bar of O₂", "100 °C": -0.05}}], "between_the_charges'_forms_in_r²SCAN_Å": {"+1 and 0": 0.9, "+1 and −1": 1.0, "0 and −1": 0.3}, "levels_from_the_conduction_edge_eV": {"(+1/−1)": {"r²SCAN": -0.71, "HSE06": -0.83, "DD-PBE0": -1.2, "HISS": -1.18, "HSE06, relaxed": -0.86}, "(+1/0)": {"r²SCAN": -0.97, "HSE06": -0.95, "DD-PBE0": -1.33, "HISS": -1.43, "HSE06, relaxed": -0.98}, "(0/−1)": {"r²SCAN": -0.44, "HSE06": -0.72, "DD-PBE0": -1.07, "HISS": -0.94, "HSE06, relaxed": -0.74}}, "those_levels_over_the_valence_edge_eV": {"(+1/−1)": {"r²SCAN": 0.68, "HSE06": 1.62, "DD-PBE0": 2.11, "HISS": 2.2, "HSE06, relaxed": 1.66}, "(+1/0)": {"r²SCAN": 0.41, "HSE06": 1.51, "DD-PBE0": 1.98, "HISS": 1.95, "HSE06, relaxed": 1.54}, "(0/−1)": {"r²SCAN": 0.94, "HSE06": 1.74, "DD-PBE0": 2.24, "HISS": 2.44, "HSE06, relaxed": 1.78}}, "correlation_energy_U,_the_second_electron's_level_less_the_first's_eV": {"r²SCAN": 0.53, "HSE06": 0.23, "DD-PBE0": 0.26, "HISS": 0.49, "HSE06, relaxed": 0.23}, "stablest_of_these_charges_at_the_conduction_edge,_before_any_hop": {"r²SCAN": "−1", "HSE06": "−1", "DD-PBE0": "−1", "HISS": "−1", "HSE06, relaxed": "−1"}, "those_methods_agree_on_it": true, "formation_energy_of_this_site's_bare_vacancy,_before_any_settling_elsewhere,_by_charge_eV": {"+2": {"r²SCAN": 3.51, "HSE06": 3.62, "DD-PBE0": 4.38, "HISS": 4.57, "HSE06, relaxed": 3.68}, "0": {"r²SCAN": 3.97, "HSE06": 3.84, "DD-PBE0": 3.91, "HISS": 4.46, "HSE06, relaxed": 3.83}}, "energy_of_filling_it_from_½N₂,_with_electrons_at_the_conduction_edge_eV": {"from charge 0 to −1": {"r²SCAN": 0.23, "HSE06": 0.21, "DD-PBE0": -0.2, "HISS": -0.51, "HSE06, relaxed": 0.19}, "from charge +2 to −1": {"r²SCAN": 0.69, "HSE06": 0.43, "DD-PBE0": -0.67, "HISS": -0.63, "HSE06, relaxed": 0.34}}, "note_on_the_runs": "A run of rough relaxations has up to four, with the time of all and the steps of the longest.", "run_times": ["rough r²SCAN relaxations of a search, in our DFT code, 35 runs (171 atoms): 78 to 1,258 s each on 4 vCPUs (AMD EPYC, Intel Xeon).", "relaxations with a learned potential, and not DFT, 2 runs (171 atoms): 7 to 8 s each on one shared H100.", "r²SCAN relaxation and single point, in our DFT code, 3 runs (171 atoms): 289 to 1,309 s each on 8 vCPUs (AMD EPYC 9755, Intel Xeon).", "single points in HSE06, DD-PBE0, HISS, with the search for lower states, in our DFT code, 3 runs (171 atoms): 42 to 134 s each on one H100.", "HSE06 relaxation and single point, in our DFT code, 3 runs (171 atoms): 24 to 51 s each on one H100.", "r²SCAN force constants by finite differences, in our DFT code, 3 runs (171 atoms): 226 to 882 s each on 8 vCPUs (AMD EPYC, AMD EPYC 9755, Intel Xeon).", "the molecule N₂ in each method, with its modes, in our DFT code (2 atoms): 489 s on 8 vCPUs (Intel Xeon).", "the molecule O₂ in each method, in our DFT code (2 atoms): 291 s on 8 vCPUs (AMD EPYC).", "rough r²SCAN relaxations of a search, in our DFT code (171 atoms): 64 s on 8 vCPUs (AMD EPYC).", "r²SCAN relaxation and single point, in our DFT code (171 atoms): 13 s on one H200.", "single points in HSE06, DD-PBE0, HISS, with the search for lower states, in our DFT code (171 atoms): 39 s on one H200.", "HSE06 relaxation and single point, in our DFT code (171 atoms): 28 s on one H200.", "single points in r²SCAN, HSE06, DD-PBE0, HISS, with the search for lower states, in our DFT code (171 atoms): 138 s on one H200.", "single points in HSE06, with the search for lower states, in our DFT code (171 atoms): 36 s on one H200."]}